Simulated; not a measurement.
{"material": "amorphous SiO₂/largely crystalline HfO₂ with an oxide layer of 75% Mo and 25% Ge", "family": "dipole layers between amorphous silica and largely crystalline hafnia", "design": {"dopant": "Ge", "codopant": "Mo", "share": 75}, "added_cations_1e14_per_cm2": {"Ge": 1.81, "Mo": 5.44}, "method": "Learned potentials made this structure. NEP89 quenched the two films, and PET-MAD relaxed them, and then, with every mass set to 25 u, melted the middle of the stack at 5000 K, held it at 3200 K for 4.5 ps, cooled it to 1400 K in 9 ps and then to 100 K, and relaxed it. r²SCAN at 500 eV (PAW, Γ point, dipole correction) then relaxed it for up to 12 steps, towards 0.12 eV/Å. Atoms tagged 0 stayed where the potentials put them, and those tagged 2 moved as one body. The undoped stacks' and crystalline oxides' values were calculated beforehand in the DFT code, with the same PAW files. A threshold shift is the vacuum step of a blank, which is the same stack with a layer of HfO₂, less this stack's.", "check_against_measurements": "This method missed its check: for six elements, differences between mean shifts were 0.32 V off, where 0.25 was allowed and predicting no change gives 0.44. That supports a large change's direction, and not its size. The other quantities are unchecked. No measured shift was compared for Ge. No measured shift was compared for Mo.", "limits": "There is no silicon channel, gate metal or fixed charge, and the layer was put at the interface by hand. The potentials have no explicit long-range electrostatics. PET-MAD's energies favour large dipoles more than r²SCAN's do, so it probably exaggerates differences between layers. The slab's free faces can set its gap. The melt's height is fixed by an assumed volume for each oxide, which the added thickness mostly repeats.", "note": "This is one small glass. Its step scatters from glass to glass by 0.6 to 1.2 V, depending on the layer, so only the mean of many is a prediction. A state's shares are as the DFT code divides it among the atoms, and another division would give other shares.", "zero_of_the_shifts": "The blank only adds HfO₂ to HfO₂, which should shift nothing, yet its vacuum step lies 0.26 ± 0.05 V from that of the stack with no layer, for an unknown cause. So the zero of these shifts is unsure by about that much, and those from the blank were mostly more negative than the measured ones. This layer's mean shift is negative from the blank and positive from the stack with no layer, so the calculation doesn't show which way it moves a threshold.", "threshold_shift_of_all_cells_V": {"mean": -0.179, "standard_error": 0.084, "cells": 123, "mean_from_the_stack_with_no_layer": 0.086}, "r2SCAN": {"vacuum_step_hafnia_less_silica_eV": -3.577, "slab_gap_eV": 0.664, "highest_filled_state_shares": {"Si": 0.06, "O": 0.94, "Hf": 0.0, "Mo": 0.0, "Ge": 0.0}, "lowest_empty_state_shares": {"Si": 0.0, "O": 0.4, "Hf": 0.04, "Mo": 0.56, "Ge": 0.01}, "threshold_shift_V": 2.615, "largest_force_left_eV_per_angstrom": 0.338, "dopants": {"Ge": {"effective_coordination_number": 4.3, "oxygen_bond_angstrom": 1.788, "share_of_its_oxygens_on_Si": 0.11, "share_of_its_oxygens_on_Hf": 0.44}, "Mo": {"effective_coordination_number": 3.76, "oxygen_bond_angstrom": 1.774, "share_of_its_oxygens_on_Si": 0.13, "share_of_its_oxygens_on_Hf": 0.43}}, "Si_O_Si_bridges": 46, "oxygens_on_one_Si": 5, "O_O_bonds": 0}, "structure_from_the_learned_potentials": {"cell_angstrom": [10.5, 10.5, 30.0], "elements": "Si O Si O O Si Si O Si O O O O Si O Si O O O O Si O Si O O Si Si Si O O O O Si O O Si O O O Si O O O Si O Si O O O O O O O Si Si O O O O O O O Si Si Si O Si O O Si O O Hf Hf Hf Hf Hf O O O Hf Hf O Hf Hf O O O O O O Hf O O O O O O Hf Hf O Hf O O O O O O Hf O O O Hf O Hf O Hf Hf O O O O O Hf O Hf O O O O O Hf Hf O Hf Hf O O O O O O O O O O O O O O O Mo O O Mo Mo Mo O Mo O Ge Ge O O O O O O O O Mo O O O", "tags": "111100101001000000000101111000010101001010100010101100110001111111110011222122222111221121121212111112121112121222121121221212121221122121112122111111111111111111111111111111", "positions_angstrom": [[6.972, 4.746, 8.858], [4.548, 2.71, 11.638], [0.883, 0.731, 11.691], [0.915, 0.444, 10.099], [0.617, 8.298, 5.546], [5.634, 7.336, 8.227], [5.097, 4.147, 11.112], [6.863, 6.361, 8.676], [7.035, 8.954, 11.671], [8.092, 10.269, 7.622], [0.619, 5.64, 5.682], [4.768, 7.845, 9.438], [3.835, 1.949, 5.056], [0.667, 4.243, 6.512], [4.625, 6.351, 7.401], [8.202, 0.136, 6.028], [4.425, 3.103, 7.297], [7.179, 9.641, 5.216], [0.771, 4.534, 8.11], [8.822, 2.155, 8.256], [4.677, 1.736, 8.136], [5.608, 4.132, 9.541], [8.435, 2.931, 6.89], [0.173, 8.617, 9.904], [6.415, 4.606, 11.983], [2.844, 6.382, 11.34], [3.542, 1.546, 11.051], [1.352, 7.004, 6.142], [7.817, 1.752, 5.905], [5.42, 7.312, 5.054], [9.778, 3.491, 6.19], [8.52, 6.303, 14.236], [3.579, 0.453, 5.699], [7.636, 2.404, 11.846], [2.006, 3.444, 6.079], [4.069, 8.993, 10.474], [9.753, 10.49, 5.548], [1.272, 7.04, 7.775], [1.825, 6.039, 10.125], [5.799, 8.831, 5.621], [3.703, 10.47, 11.278], [2.869, 7.014, 5.593], [3.884, 6.162, 19.346], [7.788, 0.97, 8.671], [6.238, 1.427, 8.46], [0.658, 9.84, 6.044], [8.093, 4.323, 9.973], [2.009, 0.063, 5.489], [9.794, 6.324, 9.425], [0.725, 9.852, 7.653], [8.221, 0.515, 10.117], [7.775, 10.25, 12.4], [3.978, 0.544, 7.277], [3.627, 3.347, 5.902], [9.585, 7.588, 10.431], [2.769, 9.228, 9.339], [5.976, 8.555, 7.214], [4.214, 4.76, 5.303], [7.401, 4.099, 7.413], [1.034, 9.779, 15.499], [5.716, 9.366, 10.92], [3.729, 1.831, 9.452], [7.833, 3.971, 11.529], [0.801, 5.966, 8.892], [8.412, 1.017, 11.637], [4.019, 5.301, 11.268], [1.23, 9.631, 9.192], [6.218, 9.41, 15.791], [4.566, 9.791, 5.138], [4.319, 6.324, 5.798], [9.934, 1.38, 12.034], [2.098, 1.812, 11.844], [6.947, 4.461, 23.414], [9.534, 2.708, 24.512], [4.284, 9.71, 24.505], [2.823, 4.451, 19.696], [9.536, 9.707, 24.51], [8.388, 0.961, 24.938], [5.538, 6.208, 22.929], [2.816, 6.21, 23.125], [1.7, 4.461, 23.416], [5.359, 6.252, 20.823], [7.295, 9.604, 19.457], [0.074, 2.768, 20.828], [9.534, 6.206, 24.512], [5.578, 4.463, 24.889], [1.376, 7.864, 21.234], [1.447, 4.53, 21.255], [0.328, 7.963, 24.878], [4.19, 4.438, 21.157], [2.581, 0.703, 17.454], [1.701, 7.961, 23.409], [1.861, 9.739, 19.554], [8.386, 4.461, 24.94], [4.626, 4.664, 17.207], [0.327, 4.456, 24.886], [9.134, 4.545, 12.333], [1.483, 1.073, 21.228], [2.683, 1.173, 19.456], [2.654, 7.832, 19.477], [9.692, 10.255, 18.97], [6.95, 7.956, 23.41], [4.257, 0.782, 20.723], [2.813, 2.713, 23.128], [6.737, 0.923, 21.275], [9.426, 5.544, 16.418], [6.52, 6.001, 19.063], [0.289, 2.703, 22.93], [5.28, 2.64, 20.823], [8.068, 6.206, 23.118], [6.61, 7.868, 21.324], [5.535, 2.719, 22.929], [6.951, 0.96, 23.41], [2.813, 9.711, 23.117], [0.274, 9.829, 20.8], [5.577, 0.962, 24.877], [8.096, 1.103, 19.665], [5.622, 9.623, 20.794], [8.387, 7.953, 24.938], [1.603, 5.837, 16.569], [8.063, 2.712, 23.124], [3.137, 7.964, 24.936], [6.732, 2.681, 19.48], [4.284, 2.712, 24.515], [9.479, 0.985, 21.14], [1.698, 0.96, 23.411], [6.342, 6.576, 15.926], [3.137, 0.959, 24.936], [2.929, 8.367, 17.52], [0.286, 9.712, 22.925], [5.578, 7.961, 24.881], [7.397, 7.994, 14.741], [7.96, 4.354, 19.582], [3.137, 4.464, 24.946], [4.286, 6.211, 24.514], [0.021, 6.174, 20.802], [5.536, 9.706, 22.922], [3.952, 2.808, 19.25], [7.334, 0.858, 17.543], [6.707, 4.573, 21.229], [0.293, 6.206, 22.932], [9.381, 4.487, 21.129], [0.327, 0.956, 24.884], [8.06, 9.708, 23.128], [2.026, 6.03, 12.718], [0.882, 9.907, 12.712], [9.005, 9.122, 14.566], [3.364, 7.888, 11.51], [7.803, 8.373, 17.417], [9.232, 2.752, 19.263], [8.105, 8.175, 10.676], [9.952, 5.868, 13.337], [7.387, 4.215, 17.391], [9.52, 8.037, 20.32], [2.34, 6.051, 14.596], [0.078, 6.187, 17.438], [6.132, 5.43, 17.286], [4.186, 8.188, 20.713], [2.627, 9.767, 16.376], [0.512, 4.878, 14.331], [8.954, 8.664, 18.745], [0.181, 9.086, 14.09], [10.329, 7.962, 17.648], [9.456, 5.717, 18.979], [3.853, 10.151, 15.31], [6.705, 8.016, 12.972], [3.075, 7.557, 14.967], [3.564, 4.912, 14.695], [1.455, 2.83, 19.322], [10.044, 7.076, 11.927], [6.507, 9.828, 17.483], [1.377, 6.12, 19.213], [5.031, 9.851, 18.464], [0.479, 7.366, 14.301]]}, "structure_after_r2SCAN": {"cell_angstrom": [10.5, 10.5, 30.0], "elements": "Si O Si O O Si Si O Si O O O O Si O Si O O O O Si O Si O O Si Si Si O O O O Si O O Si O O O Si O O O Si O Si O O O O O O O Si Si O O O O O O O Si Si Si O Si O O Si O O Hf Hf Hf Hf Hf O O O Hf Hf O Hf Hf O O O O O O Hf O O O O O O Hf Hf O Hf O O O O O O Hf O O O Hf O Hf O Hf Hf O O O O O Hf O Hf O O O O O Hf Hf O Hf Hf O O O O O O O O O O O O O O O Mo O O Mo Mo Mo O Mo O Ge Ge O O O O O O O O Mo O O O", "tags": "111100101001000000000101111000010101001010100010101100110001111111110011222122222111221121121212111112121112121222121121221212121221122121112122111111111111111111111111111111", "positions_angstrom": [[7.02, 4.757, 8.858], [4.726, 2.668, 11.659], [1.068, 0.76, 11.655], [1.072, 0.522, 10.06], [0.617, 8.298, 5.546], [5.634, 7.336, 8.227], [5.228, 4.132, 11.15], [6.863, 6.361, 8.676], [7.097, 8.968, 11.763], [8.092, 10.269, 7.622], [0.619, 5.64, 5.682], [4.809, 7.858, 9.458], [3.835, 1.949, 5.056], [0.667, 4.243, 6.512], [4.625, 6.351, 7.401], [8.202, 0.136, 6.028], [4.425, 3.103, 7.297], [7.179, 9.641, 5.216], [0.771, 4.534, 8.11], [8.822, 2.155, 8.256], [4.677, 1.736, 8.136], [5.688, 4.126, 9.577], [8.435, 2.931, 6.89], [0.121, 8.767, 9.908], [6.554, 4.612, 12.006], [2.913, 6.31, 11.337], [3.657, 1.565, 11.054], [1.352, 7.004, 6.142], [7.817, 1.752, 5.905], [5.42, 7.312, 5.054], [9.778, 3.491, 6.19], [8.791, 6.55, 14.178], [3.579, 0.453, 5.699], [7.89, 2.476, 11.887], [2.006, 3.444, 6.079], [4.086, 8.954, 10.51], [9.753, 10.49, 5.548], [1.272, 7.04, 7.775], [1.948, 5.968, 10.088], [5.799, 8.831, 5.621], [3.768, 10.478, 11.24], [2.869, 7.014, 5.593], [4.662, 6.605, 19.38], [7.788, 0.97, 8.671], [6.238, 1.427, 8.46], [0.658, 9.84, 6.044], [8.181, 4.37, 9.957], [2.009, 0.063, 5.489], [9.91, 6.352, 9.558], [0.725, 9.852, 7.653], [8.209, 0.534, 10.138], [7.833, 10.303, 12.447], [3.978, 0.544, 7.277], [3.627, 3.347, 5.902], [9.691, 7.647, 10.515], [2.768, 9.16, 9.381], [5.976, 8.555, 7.214], [4.214, 4.76, 5.303], [7.401, 4.099, 7.413], [1.593, 9.914, 15.509], [5.739, 9.271, 11.059], [3.773, 1.876, 9.467], [7.992, 4.039, 11.523], [0.859, 5.955, 8.898], [8.53, 1.023, 11.64], [4.129, 5.267, 11.357], [1.267, 9.665, 9.176], [6.879, 9.854, 15.927], [4.566, 9.791, 5.138], [4.319, 6.324, 5.798], [10.073, 1.253, 12.04], [2.23, 1.888, 11.842], [7.703, 4.919, 23.509], [10.291, 3.166, 24.607], [5.04, 10.168, 24.6], [3.566, 4.91, 19.761], [10.293, 10.165, 24.605], [9.144, 1.419, 25.033], [6.294, 6.666, 23.024], [3.573, 6.668, 23.22], [2.457, 4.919, 23.511], [6.093, 6.709, 20.912], [8.094, 10.056, 19.641], [0.836, 3.22, 20.918], [10.29, 6.664, 24.606], [6.334, 4.921, 24.984], [2.141, 8.336, 21.338], [2.211, 4.966, 21.354], [1.084, 8.42, 24.973], [4.931, 4.899, 21.228], [3.267, 1.08, 17.473], [2.457, 8.419, 23.503], [2.644, 10.182, 19.646], [9.143, 4.919, 25.035], [5.388, 4.962, 17.283], [1.084, 4.914, 24.981], [9.288, 4.697, 12.321], [2.254, 1.524, 21.307], [3.437, 1.617, 19.465], [3.398, 8.262, 19.524], [10.463, 10.731, 19.111], [7.706, 8.413, 23.505], [5.004, 1.222, 20.768], [3.57, 3.17, 23.223], [7.466, 1.39, 21.375], [9.755, 6.643, 16.454], [7.262, 6.401, 19.184], [1.046, 3.161, 23.025], [6.013, 3.081, 20.91], [8.824, 6.664, 23.213], [7.352, 8.308, 21.422], [6.291, 3.176, 23.024], [7.707, 1.418, 23.505], [3.57, 10.169, 23.212], [1.065, 10.292, 20.9], [6.333, 1.42, 24.972], [8.843, 1.558, 19.78], [6.359, 10.053, 20.865], [9.144, 8.411, 25.033], [1.946, 5.979, 16.616], [8.819, 3.17, 23.218], [3.894, 8.422, 25.03], [7.471, 3.142, 19.574], [5.041, 3.17, 24.61], [10.235, 1.446, 21.264], [2.454, 1.418, 23.506], [6.887, 7.07, 16.15], [3.893, 1.417, 25.031], [3.531, 8.707, 17.519], [1.042, 10.17, 23.02], [6.334, 8.419, 24.976], [7.842, 8.31, 14.742], [8.702, 4.794, 19.692], [3.893, 4.922, 25.04], [5.042, 6.669, 24.609], [0.804, 6.633, 20.895], [6.293, 10.164, 23.017], [4.698, 3.255, 19.336], [8.042, 1.253, 17.693], [7.463, 5.018, 21.347], [1.049, 6.664, 23.026], [10.144, 4.96, 21.213], [1.084, 1.413, 24.979], [8.816, 10.166, 23.223], [2.054, 5.851, 12.697], [1.271, 9.969, 12.69], [9.502, 9.34, 14.559], [3.377, 7.83, 11.543], [8.556, 8.808, 17.599], [9.978, 3.2, 19.379], [8.185, 8.132, 10.845], [10.196, 5.956, 13.324], [8.177, 4.697, 17.463], [10.261, 8.463, 20.472], [2.566, 5.905, 14.563], [0.579, 6.716, 17.46], [6.835, 5.823, 17.414], [4.927, 8.6, 20.81], [3.156, 10.105, 16.418], [0.584, 4.988, 14.509], [9.708, 9.144, 18.915], [0.676, 9.168, 14.101], [11.168, 8.475, 17.938], [10.213, 6.106, 19.016], [4.369, 10.237, 15.288], [6.848, 8.13, 13.157], [3.617, 7.22, 14.777], [3.525, 4.532, 14.767], [2.205, 3.264, 19.404], [10.341, 7.247, 11.987], [7.257, 10.2, 17.599], [2.156, 6.588, 19.349], [5.796, 10.156, 18.64], [0.897, 7.458, 14.363]]}, "run_times": ["melt and quench of 2 cells with the learned potential PET-MAD, 64 runs (174 atoms): 3,781 to 7,024 s each on 4 vCPUs (AMD EPYC, Intel Xeon).", "r²SCAN relaxation, 128 runs (174 atoms): 132 to 1,080 s each on 16 vCPUs (AMD EPYC, Intel Xeon).", "HSE06 single point, 3 runs (174 atoms): 662 to 1,084 s each on 16 vCPUs (AMD EPYC, Intel Xeon)."]}